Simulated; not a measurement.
{"material": "amorphous SiO₂/largely crystalline HfO₂ with an oxide layer of 75% Sm and 25% Ta", "family": "dipole layers between amorphous silica and largely crystalline hafnia", "design": {"dopant": "Sm", "codopant": "Ta", "share": 25}, "added_cations_1e14_per_cm2": {"Sm": 5.44, "Ta": 1.81}, "method": "Learned potentials made this structure. NEP89 quenched the two films, and PET-MAD relaxed them, and then, with every mass set to 25 u, melted the middle of the stack at 5000 K, held it at 3200 K for 4.5 ps, cooled it to 1400 K in 9 ps and then to 100 K, and relaxed it. r²SCAN in our DFT code at 500 eV (PAW, Γ point, dipole correction) then relaxed it for up to 12 steps, towards 0.12 eV/Å. Atoms tagged 0 stayed where the potentials put them, and those tagged 2 moved as one body. The undoped stacks' and crystalline oxides' values were calculated beforehand in our DFT code, with the same PAW files. A threshold shift is the vacuum step of a blank, which is the same stack with a layer of HfO₂, less this stack's. The learned potential is poor for open 4f shells, so it melted Y in place of Sm, and only the DFT relaxation tells the two apart. There Sm is trivalent, with its 4f electrons held in the core, so their levels are left out of the gap.", "check_against_measurements": "This method missed its check: for six elements, differences between mean shifts were 0.32 V off, where 0.25 was allowed and predicting no change gives 0.44. That supports a large change's direction, and not its size. The other quantities are unchecked. No measured shift was compared for Sm.", "limits": "There is no silicon channel, gate metal or fixed charge, and the layer was put at the interface by hand. The potentials have no explicit long-range electrostatics. PET-MAD's energies favour large dipoles more than r²SCAN's do, so it probably exaggerates differences between layers. The slab's free faces can set its gap. The melt's height is fixed by an assumed volume for each oxide, which the added thickness mostly repeats.", "note": "This is one small glass. Its step scatters from glass to glass by 0.6 to 1.2 V, depending on the layer, so only the mean of many is a prediction. A state's shares are as our DFT code divides it among the atoms, and another division would give other shares.", "caution": "Some of these results are doubtful; see the notes after them.", "zero_of_the_shifts": "The blank only adds HfO₂ to HfO₂, which should shift nothing, yet its vacuum step lies 0.26 ± 0.05 V from that of the stack with no layer, for an unknown cause. So the zero of these shifts is unsure by about that much, and those from the blank were mostly more negative than the measured ones.", "threshold_shift_of_all_cells_V": {"mean": -0.351, "standard_error": 0.07, "cells": 128, "mean_from_the_stack_with_no_layer": -0.087}, "r2SCAN": {"vacuum_step_hafnia_less_silica_eV": -1.477, "slab_gap_eV": 3.745, "highest_filled_state_shares": {"O": 0.94, "Si": 0.01, "Hf": 0.0, "Sm": 0.04, "Ta": 0.0}, "lowest_empty_state_shares": {"O": 0.39, "Si": 0.01, "Hf": 0.2, "Sm": 0.02, "Ta": 0.38}, "threshold_shift_V": 0.138, "largest_force_left_eV_per_angstrom": 0.097, "dopants": {"Sm": {"effective_coordination_number": 5.12, "oxygen_bond_angstrom": 2.313, "share_of_its_oxygens_on_Si": 0.5, "share_of_its_oxygens_on_Hf": 0.42}, "Ta": {"effective_coordination_number": 5.41, "oxygen_bond_angstrom": 1.973, "share_of_its_oxygens_on_Si": 0.17, "share_of_its_oxygens_on_Hf": 0.67}}, "Si_O_Si_bridges": 42, "oxygens_on_one_Si": 12, "O_O_bonds": 0}, "structure_from_the_learned_potentials": {"cell_angstrom": [10.5, 10.5, 30.0], "elements": "O Si O O O O Si O O O Si O O O Si O O Si O Si O Si O O O Si O Si Si O Si Si O O O O Si O O O O O Si O O O O O Si Si Si Si O O O O O O O O Si O O Si Si Si O O Si O Si O Hf O O O Hf Hf Hf O O O Hf Hf O O O Hf Hf O O Hf O O O O Hf O O Hf Hf Hf O O O O O O Hf O Hf O O O O O Hf O Hf Hf O Hf O Hf O O O O O O Hf O Hf O O O O O Hf Hf O O O O Sm O O O O Sm O Sm Ta O Ta Sm O O O O O O O Sm Sm O", "tags": "1010111101100101101110101000101111011100001000010010101001000001011011002222222111221221121211111221122211222111212121212121212122112212121112111111111111111111111111", "positions_angstrom": [[8.267, 2.081, 16.122], [9.276, 6.598, 9.143], [0.146, 0.787, 12.252], [2.996, 5.014, 5.426], [6.762, 2.109, 11.757], [0.046, 10.373, 14.798], [8.104, 6.459, 12.101], [6.177, 9.586, 13.941], [1.563, 6.036, 7.157], [8.649, 6.409, 10.603], [1.588, 1.52, 12.16], [9.256, 2.443, 7.711], [2.486, 1.594, 9.151], [1.934, 10.209, 17.129], [8.118, 1.306, 7.6], [6.81, 10.114, 11.209], [4.832, 3.79, 12.386], [5.619, 5.34, 8.697], [2.652, 0.465, 11.501], [3.41, 0.634, 10.1], [6.951, 5.277, 12.228], [3.418, 9.474, 7.68], [4.587, 1.395, 13.524], [8.483, 7.932, 8.625], [2.833, 10.149, 14.698], [4.455, 5.193, 6.129], [5.246, 6.572, 5.767], [1.819, 4.564, 6.494], [6.312, 10.04, 15.568], [4.248, 5.209, 7.787], [3.222, 1.233, 14.524], [0.546, 3.91, 10.627], [2.37, 9.004, 19.553], [9.525, 3.505, 11.01], [0.328, 7.123, 9.09], [8.549, 10.207, 13.165], [7.228, 9.471, 12.645], [0.951, 5.338, 11.259], [0.644, 3.569, 8.998], [4.739, 2.2, 7.843], [10.146, 8.079, 6.716], [4.772, 8.794, 7.104], [10.17, 10.058, 13.18], [6.522, 4.073, 8.178], [7.016, 1.912, 6.566], [3.622, 9.763, 9.283], [6.17, 6.789, 8.225], [4.917, 1.213, 10.34], [5.922, 2.996, 7.087], [5.887, 7.631, 6.852], [6.518, 1.046, 10.449], [8.675, 8.676, 7.199], [2.047, 1.896, 13.65], [8.685, 10.321, 7.248], [1.568, 2.843, 11.305], [0.257, 4.085, 6.391], [2.465, 3.141, 7.015], [0.238, 8.64, 12.786], [2.119, 8.528, 7.533], [7.323, 1.287, 9.014], [10.026, 3.853, 7.844], [3.101, 0.407, 6.947], [5.366, 3.873, 5.827], [5.32, 5.257, 11.863], [0.922, 7.451, 7.596], [6.8, 2.521, 15.739], [6.148, 3.586, 16.728], [9.201, 5.213, 8.244], [5.589, 2.482, 12.92], [5.274, 5.301, 10.253], [3.167, 1.871, 7.695], [7.318, 8.254, 6.362], [9.857, 2.338, 23.044], [8.502, 9.342, 24.505], [3.252, 5.838, 24.514], [8.502, 5.838, 24.506], [9.87, 5.837, 23.037], [7.201, 4.086, 24.144], [9.87, 9.339, 23.036], [1.494, 3.713, 19.752], [4.024, 2.347, 20.788], [5.098, 9.194, 16.239], [1.955, 7.588, 24.144], [7.207, 7.589, 24.136], [9.041, 5.08, 16.091], [8.444, 0.602, 22.554], [6.052, 2.34, 24.572], [0.175, 2.354, 19.137], [8.204, 7.353, 20.076], [3.194, 4.081, 22.563], [3.39, 2.096, 15.855], [1.948, 0.59, 24.152], [2.257, 7.855, 17.064], [4.394, 9.382, 20.999], [9.597, 5.737, 20.908], [0.197, 2.31, 17.016], [3.68, 9.229, 17.741], [0.8, 2.338, 24.574], [5.723, 4.086, 22.76], [0.432, 9.44, 19.03], [3.344, 4.279, 20.366], [4.618, 5.839, 23.042], [0.474, 4.086, 22.761], [6.062, 5.844, 24.564], [7.835, 9.789, 16.042], [9.449, 4.04, 18.94], [3.206, 7.59, 22.56], [5.722, 0.592, 22.76], [4.606, 2.34, 23.051], [9.414, 0.605, 18.645], [3.261, 0.497, 20.444], [4.232, 0.457, 18.651], [6.063, 9.337, 24.566], [7.086, 5.584, 20.06], [5.733, 7.59, 22.748], [9.901, 9.577, 20.796], [7.201, 0.591, 24.143], [9.656, 2.254, 20.906], [4.617, 9.34, 23.044], [9.506, 0.573, 16.516], [3.244, 2.341, 24.532], [3.613, 7.548, 20.43], [8.445, 4.079, 22.555], [8.114, 3.948, 20.47], [0.811, 5.842, 24.568], [1.423, 0.85, 19.705], [3.251, 9.341, 24.516], [4.247, 4.3, 18.624], [0.474, 0.593, 22.761], [3.193, 0.602, 22.565], [2.234, 6.111, 16.055], [2.149, 6.144, 20.109], [1.949, 4.085, 24.15], [8.494, 2.34, 24.523], [4.526, 5.827, 20.985], [0.485, 7.589, 22.751], [7.683, 7.166, 18.178], [8.457, 7.591, 22.55], [8.22, 0.456, 20.454], [0.412, 5.581, 19.297], [7.184, 2.19, 20.106], [0.81, 9.336, 24.567], [9.919, 3.018, 14.318], [0.263, 7.451, 15.321], [5.856, 5.891, 17.617], [4.61, 6.429, 12.633], [9.196, 5.885, 13.12], [1.01, 5.121, 17.362], [6.666, 6.843, 15.674], [4.909, 7.365, 14.557], [7.418, 7.875, 12.477], [4.481, 2.413, 17.607], [10.42, 3.949, 15.828], [6.67, 2.903, 14.127], [1.421, 9.018, 15.613], [8.584, 3.599, 12.805], [5.938, 1.106, 15.927], [7.36, 9.207, 20.216], [10.201, 9.203, 17.071], [4.555, 7.608, 18.647], [4.163, 5.889, 16.084], [10.172, 7.49, 19.106], [1.228, 4.924, 14.742], [8.684, 7.38, 16.289], [0.862, 6.553, 13.058], [2.571, 7.557, 14.536]]}, "structure_after_r2SCAN": {"cell_angstrom": [10.5, 10.5, 30.0], "elements": "O Si O O O O Si O O O Si O O O Si O O Si O Si O Si O O O Si O Si Si O Si Si O O O O Si O O O O O Si O O O O O Si Si Si Si O O O O O O O O Si O O Si Si Si O O Si O Si O Hf O O O Hf Hf Hf O O O Hf Hf O O O Hf Hf O O Hf O O O O Hf O O Hf Hf Hf O O O O O O Hf O Hf O O O O O Hf O Hf Hf O Hf O Hf O O O O O O Hf O Hf O O O O O Hf Hf O O O O Sm O O O O Sm O Sm Ta O Ta Sm O O O O O O O Sm Sm O", "tags": "1010111101100101101110101000101111011100001000010010101001000001011011002222222111221221121211111221122211222111212121212121212122112212121112111111111111111111111111", "positions_angstrom": [[8.557, 1.834, 15.856], [9.276, 6.598, 9.143], [0.288, 0.758, 12.285], [2.996, 5.014, 5.426], [6.872, 2.047, 11.746], [0.279, 10.165, 14.751], [8.159, 6.416, 12.1], [6.393, 9.551, 13.93], [1.563, 6.036, 7.157], [8.621, 6.361, 10.579], [1.703, 1.526, 12.185], [9.256, 2.443, 7.711], [2.486, 1.594, 9.151], [2.389, 9.976, 17.101], [8.118, 1.306, 7.6], [6.9, 10.075, 11.189], [4.931, 3.675, 12.386], [5.619, 5.34, 8.697], [2.74, 0.466, 11.502], [3.451, 0.643, 10.087], [6.953, 5.294, 12.309], [3.418, 9.474, 7.68], [4.777, 1.254, 13.478], [8.483, 7.932, 8.625], [3.016, 10.077, 14.59], [4.455, 5.193, 6.129], [5.246, 6.572, 5.767], [1.819, 4.564, 6.494], [6.579, 9.866, 15.559], [4.248, 5.209, 7.787], [3.424, 1.147, 14.466], [0.553, 3.852, 10.612], [2.748, 8.678, 19.555], [9.548, 3.438, 11.033], [0.328, 7.123, 9.09], [8.748, 10.062, 13.104], [7.377, 9.429, 12.599], [0.965, 5.302, 11.134], [0.644, 3.569, 8.998], [4.739, 2.2, 7.843], [10.146, 8.079, 6.716], [4.772, 8.794, 7.104], [10.375, 9.957, 13.132], [6.522, 4.073, 8.178], [7.016, 1.912, 6.566], [3.622, 9.763, 9.283], [6.17, 6.789, 8.225], [4.973, 1.186, 10.33], [5.922, 2.996, 7.087], [5.887, 7.631, 6.852], [6.57, 1.017, 10.452], [8.675, 8.676, 7.199], [2.27, 1.896, 13.634], [8.685, 10.321, 7.248], [1.612, 2.839, 11.315], [0.257, 4.085, 6.391], [2.465, 3.141, 7.015], [0.453, 8.584, 12.63], [2.119, 8.528, 7.533], [7.323, 1.287, 9.014], [10.026, 3.853, 7.844], [3.101, 0.407, 6.947], [5.366, 3.873, 5.827], [5.344, 5.155, 11.851], [0.922, 7.451, 7.596], [7.056, 2.306, 15.699], [6.504, 3.32, 16.782], [9.201, 5.213, 8.244], [5.728, 2.393, 12.91], [5.333, 5.228, 10.249], [3.167, 1.871, 7.695], [7.318, 8.254, 6.362], [10.304, 1.981, 22.997], [8.949, 8.985, 24.458], [3.698, 5.481, 24.467], [8.949, 5.481, 24.459], [10.317, 5.48, 22.99], [7.647, 3.729, 24.096], [10.316, 8.982, 22.989], [1.914, 3.378, 19.589], [4.381, 1.996, 20.676], [5.405, 8.954, 16.199], [2.402, 7.231, 24.097], [7.654, 7.232, 24.089], [9.415, 4.779, 15.924], [8.89, 0.245, 22.507], [6.499, 1.983, 24.525], [0.558, 2.029, 19.066], [8.65, 7.052, 20.042], [3.64, 3.724, 22.516], [3.618, 1.977, 15.815], [2.394, 0.233, 24.104], [2.472, 7.618, 17.106], [4.798, 9.016, 20.966], [10.052, 5.402, 20.86], [0.493, 2.032, 16.933], [4.049, 8.866, 17.722], [1.246, 1.981, 24.527], [6.169, 3.729, 22.712], [0.844, 9.128, 18.944], [3.715, 3.953, 20.342], [5.064, 5.482, 22.995], [0.921, 3.729, 22.714], [6.509, 5.486, 24.517], [8.091, 9.581, 16.04], [9.848, 3.724, 18.885], [3.653, 7.234, 22.513], [6.168, 0.235, 22.713], [5.052, 1.983, 23.004], [9.759, 0.318, 18.595], [3.64, 0.12, 20.408], [4.645, 0.04, 18.654], [6.51, 8.98, 24.519], [7.542, 5.283, 20.074], [6.179, 7.233, 22.701], [10.326, 9.231, 20.727], [7.647, 0.234, 24.096], [10.094, 1.929, 20.858], [5.064, 8.983, 22.997], [9.758, 0.353, 16.469], [3.69, 1.984, 24.485], [3.992, 7.194, 20.406], [8.891, 3.722, 22.508], [8.542, 3.626, 20.436], [1.257, 5.485, 24.521], [1.819, 0.529, 19.619], [3.698, 8.984, 24.469], [4.623, 4.055, 18.629], [0.92, 0.236, 22.714], [3.639, 0.245, 22.518], [2.568, 5.948, 15.983], [2.52, 5.794, 20.116], [2.396, 3.728, 24.103], [8.941, 1.983, 24.476], [4.931, 5.489, 20.946], [0.931, 7.232, 22.704], [8.079, 6.903, 18.165], [8.904, 7.234, 22.503], [8.636, 0.13, 20.416], [0.819, 5.26, 19.225], [7.606, 1.873, 20.099], [1.256, 8.979, 24.52], [10.362, 2.816, 14.209], [0.629, 7.29, 15.198], [6.224, 5.588, 17.581], [4.458, 6.254, 12.544], [9.315, 5.926, 13.09], [1.386, 4.863, 17.271], [7.024, 6.56, 15.569], [5.278, 7.203, 14.408], [7.42, 7.817, 12.454], [4.741, 2.089, 17.646], [10.851, 3.707, 15.733], [6.776, 2.803, 14.143], [1.768, 8.879, 15.581], [8.772, 3.589, 12.976], [6.183, 0.91, 15.935], [7.778, 8.887, 20.205], [10.592, 9.027, 16.992], [4.905, 7.268, 18.616], [4.48, 5.705, 15.993], [10.59, 7.17, 19.005], [1.594, 4.771, 14.654], [9.052, 7.147, 16.193], [1.194, 6.512, 12.942], [2.939, 7.514, 14.586]]}, "notes_on_the_results": {"known_limit": "Where our DFT code holds a lanthanide's 4f shell in the core, it uses pslibrary's PAW files with an added f projector. That projector was set by agreement with VASP, so a repeat in VASP isn't wholly independent. "}, "run_times": ["melt and quench of 2 cells with the learned potential PET-MAD, 64 runs (166 atoms): 3,091 to 5,809 s each on 4 vCPUs (AMD EPYC, Intel Xeon).", "r²SCAN relaxation in our DFT code, 128 runs (166 atoms): 147 to 1,119 s each on 16 vCPUs (AMD EPYC, Intel Xeon).", "HSE06 single point in our DFT code, 4 runs (166 atoms): 480 to 665 s each on 16 vCPUs (AMD EPYC)."]}